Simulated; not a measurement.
{"formula": "WS2", "space_group": "P6_3/mmc", "property": "point defect", "of": {"defect": "F on S's site"}, "method": {"name": "r²SCAN+rVV10 supercell at one k-point, searched from several starting structures in PBEsol, corrected for its size, and set against HSE06's band edges, with the energies of the states that are stable or nearly so from a larger supercell of 114 atoms", "program": "VASP 6.6.1, with our DFT code for the band edges and the permittivity, and pydefect 0.10.1 for the correction", "known_error": "Twenty donors' levels were 0.15 eV from measured ones on average, but the seven deeper than 0.1 eV were 0.4 off and the worst 1.4; formation energies were 0.5 eV off for Schottky and Frenkel pairs, nearly all in halides, and a like calculation of neutral oxygen vacancies was 0.8 eV off; those tests had no larger supercell."}, "notes": ["Charges from +1 to −1 were calculated, in a supercell of 54 atoms whose images lie 9.5 Å apart. There, at one mean-value k-point, away from Γ, VASP relaxed eight defect structures with PBEsol, and then, with r²SCAN+rVV10, the best at each charge that the defect held. A relaxation stops, often at its first step in the second functional, once it is predicted to gain under 4 meV more in the first or 8 meV in the second, and that gain is counted. One that runs out of steps may have up to 50 meV left. The size correction (after Kumagai and Oba) uses a static permittivity of 5.4 to 13.3 by axis.", "F₂ is taken as no richer than at 1000 K and 1 bar, and all else is at 0 K.", "Only the nearest neighbours are listed, so longer bonds may be left out.", "The remaining notes are on the crystal's structure and ground state.", "The gap in r²SCAN+rVV10 is typically 20 to 30% too narrow, by our tests."], "values": {"host_band_gap_eV": 1.58, "stable_charges": [1, 0, -1], "transition_levels": [{"charges": "+1/0", "above_valence_band_eV": 0.76, "below_conduction_band_eV": 0.81}, {"charges": "0/-1", "above_valence_band_eV": 1.32, "below_conduction_band_eV": 0.25}], "formation_energy_with_fermi_level_at_valence_band_top_eV": {"+1": 1.08, "0": 1.84, "-1": 3.16}, "formation_energy_with_fermi_level_in_mid_gap_eV": 1.84, "growth_for_these_energies": {"favours_the_defect": "most", "chemical_potentials_from_elements_at_0_K_eV": {"F": -3.39, "S": -1.38}, "in_equilibrium_with": ["elemental W", "solid WF₆ from the Materials Project"]}, "unpaired_electrons": {"+1": 0, "0": 1, "-1": 0}, "capture_of_a_carrier": {"charge_before": 1, "captures": "electron", "zero_phonon_line_eV": 0.81, "relaxation_energy_eV": 0.39, "mean_phonon_energy_meV": 25, "huang_rhys_factor": 15.5, "classical_barrier_to_nonradiative_capture_eV": 0.12, "emission_peak_if_radiative_eV": 0.43, "emission_width_at_300_K_eV": 0.35}}, "structure": {"cell": {"a": 3.17, "c": 12.492}, "sites": [["W", "2c", "1/3", "2/3", 0.25], ["S", "4f", "1/3", "2/3", 0.6249]], "relaxed_in": "r²SCAN+rVV10", "starting_structure": "a measured one from the Crystallography Open Database"}, "ground_state": {"method": "r²SCAN+rVV10", "program": "our DFT code", "energy_above_hull_meV_per_atom": 0, "magnetic_order": "none"}, "notes_on_the_results": {"notes": ["Aligned by the mean electrostatic potential, HSE06's valence-band top lies 0.23 eV below r²SCAN+rVV10's, and its conduction-band bottom 0.20 eV above r²SCAN+rVV10's, whose gap is 1.15 eV with the supercell's settings. These values leave out spin–orbit coupling, which narrows the ground state's gap by 0.05 eV. Unless it is said below, a deep level stays put while those edges move, so its depth changes by that edge's shift.", "With r²SCAN+rVV10, VASP also relaxed the states that are stable or nearly so in a larger supercell, of 114 atoms whose images lie 13.8 Å apart, and corrected them likewise. That changed their energies by −0.09 eV at +1, +0.02 eV at 0 and −0.08 eV at −1. The results include those changes, while the structures, the relaxation that follows a capture and any other state's energy are the first cell's. Counting from the valence-band top, the first cell alone gave (+1/0) at 0.65 eV; (0/−1) at 1.42 eV. A still larger cell might move (+1/0) and (0/−1) by up to as much again, either way.", "At a charge of +1, it has 3 W at 2.22 Å, where S had 3 W at 2.41 Å, and lies 0.3 Å off the site. At a charge of 0, with one unpaired electron and 72% of the atoms' spin on one W, it has 2 W at 2.16 Å, where S had 3 W at 2.41 Å, and lies 0.4 Å off the site. At a charge of −1, it has 2 W at 2.16 to 2.20 Å, where S had 3 W at 2.41 Å, and lies 0.5 Å off the site.", "At a charge of +1 the defect can capture an electron from the conduction-band bottom, which frees 0.81 eV. The atoms then move, by 2.8 amu^½ Å in mass-weighted distance, and give 0.39 eV to phonons, so the emission peaks at 0.43 eV. By the forces that set off that motion, the phonons' mean energy is 25 meV, and so the Huang–Rhys factor is 15. That makes the band 0.23 eV wide at half its height in the cold, and 0.35 eV at 300 K. The two states' parabolas cross 0.12 eV up, which is the classical barrier to capture without light. Any error in HSE06's gap passes into these energies. Stiff modes rule the phonons' mean energy, so the Huang–Rhys factor is a lower bound. In our tests in GaN, this method's emission peaks were 0.15 to 0.9 eV too low."]}, "run_times": {"this_property": ["Our DFT code, r²SCAN single point, 2 runs (6 atoms): 5 s (98 k-points) and 5 s (432 k-points) on 4 vCPUs (AMD EPYC).", "Our DFT code, r²SCAN single point with band energies, 4 runs (6 atoms): from 4 s (98 k-points, bands at 7 k-points) to 5 s (98 k-points, bands at 21 k-points) on 4 vCPUs (AMD EPYC), summing to 18 s.", "Our DFT code, HSE06 single point with band energies (6 atoms, 243 k-points, bands at 4 k-points): 33 s on 16 vCPUs (AMD EPYC).", "Our DFT code, r²SCAN DFPT Γ-point phonons, permittivity and Born charges with their ground state (6 atoms, 243 k-points, 243-point k-mesh for the density and further k-points of its own for the field's response): 18 s on 16 vCPUs (AMD EPYC).", "pydefect, finite-size charge corrections, 10 runs: 2 to 3 s each on 4 vCPUs (AMD EPYC), summing to 28 s.", "Its runs, timed or not, include those on the perfect crystal, and any on an element, but not those behind its hull of competing phases."]}}